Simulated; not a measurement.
{"formula": "NbMo2Te6", "space_group": "C2/m", "property": "relaxed structure and formation energy", "method": {"name": "r²SCAN+rVV10", "program": "dft", "known_error": "On layered crystals in our tests, it missed measured formation enthalpies by 0.08 eV per atom and volumes by 1.9% on average. Its competing phases and elements may have used any of our builds. Put on one zero, their energies agreed within 0.13 meV per atom in nine of ten, but about one magnetic run in fifty ended in another state."}, "notes": ["A learned potential took the relaxation's first steps, and DFT finished it. No distortion of lower symmetry was looked for, except any that an order of spins or orbitals brings, so the crystal may be unstable against one.", "The values with spin–orbit coupling rest on a further run, with no atom moved and the spins started along c. All the others leave it out.", "The hull is built from a list of measured and predicted phases of these elements, in the same method. Most of those were relaxed by a learned potential and then loosely by DFT, which in a few left the potential's cell as it was.", "In our tests the cohesive energies of 22 transition metals missed by 0.4 eV per atom on average, and a compound carries its elements' errors in proportion.", "A label such as Te1 counts that element's sites, in the structure's order.", "The formation energy is relative to bcc Nb, bcc Mo and trigonal Te.", "Our list of phases has no other structure of this formula, so none was compared."], "caution": "Some of these results are doubtful; see the notes after them.", "values": {"formation_energy_eV_per_atom": -0.295, "energy_above_hull_meV_per_atom": 91, "cohesive_energy_eV_per_atom": 4.05, "band_gap_eV": 0.0, "states_at_fermi_level_per_eV_per_atom": 0.06, "unenhanced_sommerfeld_coefficient_mJ_per_K2_per_mol_of_atoms": 0.14, "density_g_per_cm3": 7.29, "volume_Å3_per_atom": 26.57, "magnetic_order": "antiferromagnetic", "kind_of_order_is_decided_in_this_method": true, "net_moment_μB_per_formula_unit": 0.0, "formation_energy_with_spin_orbit_eV_per_atom": -0.289, "band_gap_with_spin_orbit_eV": 0.0, "states_at_fermi_level_with_spin_orbit_per_eV_per_atom": 0.05, "dimensions_of_bonding": 2, "is_polar": false, "nearest_neighbours_Å": {"Mo–Te": 2.65, "Nb–Te": 2.77}, "neighbours": {"Nb": "6 Te (4 at 2.77 and 2 at 2.79 Å) [NbTe₆ octahedron, angles 81 to 99°]", "Mo": "6 Te at 2.65 to 2.87 Å and 2 Mo at 3.15 Å [MoTe₆ octahedron, angles 78 to 108°]", "Te1": "3 Mo (1 at 2.65 and 2 at 2.73 Å)", "Te2": "1 Nb at 2.79 Å and 2 Mo at 2.79 Å", "Te3": "2 Nb at 2.77 Å and 1 Mo at 2.87 Å"}, "shortest_distances_of_other_pairs_Å": {"Nb–Nb": 3.58, "Nb–Mo": 3.82}, "lowest_mixture_of_other_formulas": [{"formula": "MoTe2", "space_group": "P6_3/mmc", "share_of_atoms": 0.667, "formation_energy_eV_per_atom": -0.306, "structure_is_from": "the Materials Project"}, {"formula": "NbTe2", "space_group": "C2/m", "share_of_atoms": 0.333, "formation_energy_eV_per_atom": -0.547, "structure_is_from": "the Materials Project"}], "energy_above_that_mixture_meV_per_atom": 91}, "structure": {"cell": {"a": 17.662, "b": 3.584, "c": 8.265, "beta": 113.94}, "sites": [["Nb", "2a", 0, 0, 0], ["Mo", "4i", 0.3198, 0, 0.6378], ["Te", "4i", 0.1623, 0, 0.5934], ["Te", "4i", 0.1704, 0, 0.0952], ["Te", "4i", 0.4956, 0, 0.7402]], "relaxed_in": "r²SCAN+rVV10", "before_relaxation": {"source": "a calculated one from the Alexandria database", "space_group": "C2/m", "cell": {"a": 18.185, "b": 3.569, "c": 8.547, "beta": 116.32}, "sites": [["Nb", "2a", 0, 0, 0], ["Mo", "4i", 0.3206, 0, 0.6396], ["Te", "4i", 0.1646, 0, 0.5888], ["Te", "4i", 0.1689, 0, 0.0989], ["Te", "4i", 0.4944, 0, 0.7438]]}}, "notes_on_the_results": {"notes": ["The states at the Fermi level are averaged over about 0.1 eV. Its bands overlap so little that this average may be what gives it most of them, so they and the Sommerfeld coefficient are only rough.", "Through its 6 Te, Nb shares edges with 2 Nb and 4 Mo. Through its 6 Te, Mo shares edges with 2 Nb and 4 Mo.", "The strongest bonds, judged by their lengths, form layers, and the shortest contact between those is Te–Te at 4.03 Å.", "Only some starts reach its moments, and DFT often gives such a metal moments that the real one lacks, so this one's may not be real.", "It has no gap, as the valence and conduction bands overlap, by at least 0.03 eV.", "With spin–orbit coupling any gap is at most 0.04 eV.", "Its bands, in r²SCAN+rVV10, touch or overlap only slightly, and that functional can close a real gap."]}, "run_times": {"relaxation_and_ground_state": ["The learned potential PET-MAD, first guess at the structure, which DFT may not use (9 atoms): 18 s on 4 vCPUs (AMD EPYC).", "r²SCAN+rVV10 single point, 4 runs (9 atoms): from 12 s to 18 s (both of those: 40 k-points, spin-polarised) on 4 vCPUs (AMD EPYC), summing to 58 s.", "r²SCAN+rVV10 single point, 8 runs (light settings): from 11 s (9 atoms, 160 k-points, spin-polarised) to 37 s (18 atoms, 80 k-points, spin-polarised) on 16 vCPUs (AMD EPYC), summing to 2.6 min.", "r²SCAN+rVV10 relaxation, 6 runs: from 20 s (9 atoms, 405 k-points, 5 steps) to 2.0 min (18 atoms, 240 k-points, spin-polarised, 4 steps) on 16 vCPUs (AMD EPYC), summing to 4.3 min.", "r²SCAN+rVV10 single point with band energies, 3 runs (18 atoms, 240 k-points, spin-polarised): from 1.8 min (bands at 69 k-points) to 2.2 min (bands at 294 k-points) on 16 vCPUs (AMD EPYC), summing to 6.0 min.", "r²SCAN+rVV10 single point with density of states (18 atoms, 48 k-points, 384-point k-mesh for the density of states, spin-polarised): 2.6 min on 16 vCPUs (AMD EPYC).", "r²SCAN+rVV10+SOC single point with density of states (18 atoms, 48 k-points, 384-point k-mesh for the density of states): 35 min on 16 vCPUs (AMD EPYC).", "r²SCAN+rVV10+SOC single point with band energies (18 atoms, 48 k-points, bands at 16 k-points): 99 s on 16 vCPUs (AMD EPYC).", "Together these used 14 vCPU-hours."]}}